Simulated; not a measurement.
{"formula": "Mg3(PO4)2·22H2O", "space_group": "P-1", "property": "band gap", "method": {"name": "HSE06, without phonons or spin–orbit coupling, but for the values that name the coupling", "program": "dft", "known_error": "In our tests on crystals of molecules or rare-gas atoms, HSE06's gap was 2 to 4.6 eV narrower than our G₀W₀'s and 3.8 narrower than one measured band gap, though 0.3 above one edge of absorption."}, "notes": ["Coordinates of k are in the reciprocal axes of the conventional cell."], "values": {"band_gap_eV": 6.82, "gap_type": "direct", "valence_top_at": "Γ", "conduction_bottom_at": "Γ", "least_direct_gap_eV": 6.82, "band_gap_with_spin_orbit_eV": 6.82}, "structure": {"cell": {"a": 6.865, "b": 6.853, "c": 15.816, "alpha": 87.81, "beta": 99.05, "gamma": 119.83}, "sites": [["Mg", "1a", 0, 0, 0], ["Mg", "2i", 0.2325, 0.3157, 0.3493], ["H", "2i", 0.0072, 0.7755, 0.5212], ["H", "2i", 0.0077, 0.8151, 0.3784], ["H", "2i", 0.0837, 0.0483, 0.7404], ["H", "2i", 0.0973, 0.6673, 0.7726], ["H", "2i", 0.1399, 0.5572, 0.2273], ["H", "2i", 0.1361, 0.9287, 0.2554], ["H", "2i", 0.1402, 0.2718, 0.151], ["H", "2i", 0.1966, 0.4191, 0.6149], ["H", "2i", 0.191, 0.8854, 0.607], ["H", "2i", 0.1661, 0.7916, 0.1073], ["H", "2i", 0.1787, 0.7336, 0.0119], ["H", "2i", 0.1793, 0.6186, 0.413], ["H", "2i", 0.1981, 0.4857, 0.9495], ["H", "2i", 0.3086, 0.15, 0.8836], ["H", "2i", 0.3236, 0.208, 0.14], ["H", "2i", 0.3336, 0.7014, 0.8971], ["H", "2i", 0.4333, 0.2504, 0.9773], ["H", "2i", 0.4305, 0.384, 0.7382], ["H", "2i", 0.4363, 0.6194, 0.7398], ["H", "2i", 0.4156, 0.7659, 0.3818], ["H", "2i", 0.5108, 0.2776, 0.4885], ["H", "2i", 0.4724, 0.1331, 0.4046], ["P", "2i", 0.4821, 0.026, 0.7581], ["O", "2i", 0.0274, 0.8082, 0.5827], ["O", "2i", 0.0423, 0.3179, 0.5864], ["O", "2i", 0.0685, 0.3924, 0.2375], ["O", "2i", 0.0724, -0.0038, 0.2897], ["O", "2i", 0.0911, 0.769, 0.0465], ["O", "2i", 0.1918, 0.2131, 0.1093], ["O", "2i", 0.2829, 0.1668, 0.9419], ["O", "2i", 0.2613, 0.8226, 0.2087], ["O", "2i", 0.3088, 0.6468, 0.9551], ["O", "2i", 0.3484, 0.1349, 0.7827], ["O", "2i", 0.3228, 0.6208, 0.4099], ["O", "2i", 0.3976, 0.7915, 0.7967], ["O", "2i", 0.4498, 1.0001, 0.6595], ["O", "2i", 0.4061, 0.2022, 0.4356], ["O", "2i", 0.4705, 0.5234, 0.7061]], "relaxed_in": "r²SCAN+rVV10", "starting_structure": "a measured one from the Crystallography Open Database"}, "ground_state": {"method": "r²SCAN+rVV10", "program": "dft", "energy_above_hull_meV_per_atom": 2, "band_gap_eV": 5.51, "magnetic_order": "none"}, "notes_on_the_results": {"notes": ["The valence bands are as high at the zone-boundary point k = (0, 0, 0.5), to within 0.01 eV.", "Spin–orbit coupling doesn't change the gap in r²SCAN on this structure, and so is taken not to change HSE06's."]}, "run_times": {"this_property": ["HSE06 single point with band energies (79 atoms, 12 k-points, bands at 6 k-points): 38 s on 32 vCPUs (Intel Xeon).", "r²SCAN single point, 2 runs (79 atoms): 24 s (24 k-points) and 48 s (72 k-points) on 16 vCPUs (Intel Xeon).", "r²SCAN single point with band energies, 2 runs (79 atoms, 24 k-points): 34 s (bands at 22 k-points) and 51 s (bands at 67 k-points) on 16 vCPUs (Intel Xeon).", "r²SCAN+SOC single point with band energies (79 atoms, 24 k-points, with a search for the band edges over many further k-points): 1.8 min on 16 vCPUs (Intel Xeon).", "Together these used 90 vCPU-minutes.", "Of these, the runs added for a study of the band edges with spin–orbit coupling (methods run: r²SCAN, r²SCAN+SOC) used 70 vCPU-minutes.", "A calculation may also rest on runs that weren't added for it."]}}